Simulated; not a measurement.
{"material": "A free film of monoclinic (P2₁/c) ZrO2 with (-101) faces, 8 layers of cations thick, at its crystal's own lattice, with 3 × (O added as a peroxide) on each face of the cell", "series": ["A free film of monoclinic (P2₁/c) ZrO2 with (-101) faces, 8 layers of cations thick, at its crystal's own lattice, with both faces ended alike. What changes is the ending.", "A free film of a compound in the phase monoclinic (P2₁/c) with (-101) faces, 8 layers of cations thick, at its crystal's own lattice, with 3 × (O added as a peroxide) on each face of the cell. What changes is the compound.", "A free film of ZrO2 with faces that come from the fluorite cube's {110}, 8 layers of cations thick, at its crystal's own lattice, with 3 × (O added as a peroxide) on each face of the cell. What changes is the phase and its face.", "A free film of monoclinic (P2₁/c) ZrO2 with (-101) faces, 8 layers of cations thick, at its crystal's own lattice, with n × (O added as a peroxide) on each face of the cell. What changes is the number n."], "method": "Plane-wave PAW DFT in VASP 6.6.1, with static nuclei and a 600 eV cutoff, on a neutral periodic film of Zr16O38 with 14 Å of vacuum and a dipole correction. It was cut from the crystal's r²SCAN+rVV10 structure (indexed on a cell of 5.130, 5.234 and 5.291 Å at 90.0°, 99.1° and 90.0°), with a face of 5.234 × 6.760 Å at 90.0°. Energies are on a 2×1 k-mesh that is shifted off Γ. Levels are on a 2×2 one with Γ, which can miss a band's edge, and so are HSE06's energies, as differences from r²SCAN+rVV10's. One-shot HSE06 is HSE06's energy and levels on r²SCAN+rVV10's orbitals, without self-consistency. There is no vibrational energy, substrate or electrode. The learned potential PET-MAD, with an electrostatic term of ours, relaxed 505 arrangements of a face on 1 cut of the crystal, with the inside held, and then 44 whole films. With its steps, r²SCAN+rVV10 relaxed 2 structures, and this is the lowest that keeps the phase. The others ended +0.13 eV from it. No larger cell was searched, and no other phase unless the film fell into it. Every atom was free, with no symmetry. The other functionals' values are single points on that structure and on its crystal's. By our own marks, a film keeps its phase if at most a twentieth of its middle layers' bonds break, as few are new, and as vectors they lie within 0.42 Å of the crystal's on average. A bond that moves by over 1.2 Å counts as broken.", "known_errors": ["We have no measured energy for this sort of ending.", "The crystals' ionisation energies in HSE06, one-shot or self-consistent, against 9 from photoemission on oxides and GaN: 7% off on average (our mark is 10%), and 3 are too large in size; the changes between them are 71% off (mark 50%), and 24 of 27 go the right way. This missed our marks.", "A search with twice the effort, from another seed, found a lower form, by over 0.02 J/m², in 3 of 34 films with an ending or moved ions that keep their phase. The largest gain was 0.09 J/m², or 8% of their mean surface energy.", "The records give the forms so found, but a film with no such start may have missed as much.", "In PBEsol, Quantum ESPRESSO's energies for each area differ from VASP's by 1.1% on average, in 82 of our bare films.", "On average over the 319 of our bare ZrO2 films that had both, one-shot HSE06 differs from self-consistent HSE06 by 0.2% in the energy for each area, +0.05 eV (+0.6%) in the ionisation energy and +0.12 eV (+2.4%) in the gap."], "thickness_at_the_crystal's_density_nm": 1.59, "r²SCAN+rVV10_phase": "Of the 78 bonds that its middle has as cut, it has broken 0, and it has made 0 new. As vectors they lie 0.07 Å from the crystal's. The coordination there is 6.7. So it keeps its phase.", "energies": {"about": "The film's energy over that of its crystal and the gases, for the area of its two faces, so it's their mean. The cell takes up 3 O2, as free molecules at 0 K.", "surface_energy_J_per_m2": {"r²SCAN+rVV10": 2.17, "r²SCAN": 2.068, "PBEsol": 1.77, "LDA": 1.633, "one-shot HSE06": 2.12, "spread_as_percent_of_the_main_value": 25}, "the_compound's_usual_phase": "monoclinic (P2₁/c)", "the_film's_energy_over_that_phase's_crystal_and_the_gases_meV_per_cation": {"r²SCAN+rVV10": 598.8, "r²SCAN": 570.7, "PBEsol": 488.4, "LDA": 450.8, "one-shot HSE06": 585.1}, "coverage": "8.48 × (O added as a peroxide) per nm²", "energy_of_the_change_from_the_bare_film_eV": {"for": "each (O added as a peroxide)", "r²SCAN+rVV10": 0.379, "r²SCAN": 0.443, "PBEsol": 0.315, "LDA": 0.086, "one-shot HSE06": 0.554, "methods_agree_on_the_sign": "yes"}}, "r²SCAN+rVV10_stress": {"about": "The film's stress beyond its crystal's, as the mean of its two faces. It's positive where a face would shrink, and x is along the cell's first axis.", "surface_stress_N_per_m": {"xx": -0.64, "yy": 1.51, "xy": -0.01}}, "levels_eV": {"the_top's_vacuum_over_the_bottom's": {"r²SCAN+rVV10": 0.0, "r²SCAN": 0.0, "PBEsol": 0.0, "LDA": 0.0}, "about_the_edges": "Against the vacuum beside each face. The film's own edges are its last filled and first empty levels, wherever in the film they lie. The crystal's edges are those of the bulk, placed by the mean potential at the middle layers' cations, so they leave out surface states and confinement.", "the_film's_own_edges": {"r²SCAN+rVV10": {"top": {"ionisation_energy": 7.36, "electron_affinity": 4.15}, "bottom": {"ionisation_energy": 7.37, "electron_affinity": 4.15}, "gap": 3.22}, "one-shot HSE06": {"top": {"ionisation_energy": 8.23, "electron_affinity": 3.69}, "bottom": {"ionisation_energy": 8.24, "electron_affinity": 3.7}, "gap": 4.54}}, "the_crystal's_edges": {"r²SCAN+rVV10": {"top": {"ionisation_energy": 8.35, "electron_affinity": 4.2}, "bottom": {"ionisation_energy": 8.35, "electron_affinity": 4.21}, "gap": 4.14}, "one-shot HSE06": {"top": {"ionisation_energy": 9.08, "electron_affinity": 3.77}, "bottom": {"ionisation_energy": 9.08, "electron_affinity": 3.77}, "gap": 5.31}}, "change_in_the_crystal's_ionisation_energy_from_the_bare_film_as_the_faces'_mean": {"r²SCAN+rVV10": 1.68, "one-shot HSE06": 1.67, "methods_agree_on_the_sign": "yes"}, "a_triplet's_energy_over_this_state_in_r²SCAN+rVV10": "about 3.3. "}, "r²SCAN+rVV10_structure": {"about": "Coordinations are Hoppe's effective ones, with their weighted bond lengths. An anion's charge is Bader's, with its hydrogens'. A face's anions are those down to 1.2 Å under its outer layer of cations.", "space_group_within_0.05_A": "P2_1", "its_cut_leaves_two_like_faces": true, "the_crystal": {"coordination": 6.7, "bond_A": 2.143, "bader_charge_e": 2.67, "anions": ["4 O on 3 cations at 2.10 Å, -1.31 e", "4 O on 4 cations at 2.21 Å, -1.36 e"]}, "layers_of_cations_from_the_top": {"coordination": [7.2, 7.1, 6.7, 6.7, 6.7, 6.7, 7.1, 7.2], "bond_A": [2.157, 2.153, 2.142, 2.143, 2.143, 2.142, 2.153, 2.156], "bader_charge_e": [2.62, 2.66, 2.68, 2.67, 2.67, 2.68, 2.66, 2.62]}, "spacings_between_them_A": [2.065, 2.001, 1.988, 1.993, 1.989, 2.0, 2.066], "their_changes_from_the_crystal's_percent": [4.2, 0.9, 0.3, 0.5, 0.3, 0.9, 4.2], "each_face's_anions_and_any_foreign_ones_inside": {"top": ["1 O on 3 cations at 2.10 Å, -1.28 e", "1 O of a peroxide on 1 cation at 1.99 Å, -0.54 e", "3 O of a peroxide on 2 cations at 2.22 Å, -0.64 e", "2 O of a peroxide on 3 cations at 2.22 Å, -0.76 e"], "bottom": ["1 O on 3 cations at 2.10 Å, -1.28 e", "1 O of a peroxide on 1 cation at 1.99 Å, -0.54 e", "3 O of a peroxide on 2 cations at 2.22 Å, -0.64 e", "2 O of a peroxide on 3 cations at 2.22 Å, -0.76 e"]}, "cell_A": [[5.234, 0.0, 0.0], [0.0, 6.76, 0.0], [0.0, 0.0, 31.9]], "fractional_positions": {"O": "0.9784 0.9495 0.7812; 0.1754 0.3759 0.7528; 0.8419 0.8167 0.7524; 0.7249 0.3939 0.7203; 0.3375 0.8074 0.7168; 0.2111 0.3089 0.7089; 0.1401 0.9099 0.6915; 0.6742 0.0676 0.6822; 0.7468 0.6488 0.6600; 0.2490 0.5808 0.6521; 0.3163 0.1569 0.6305; 0.8242 0.3275 0.6200; 0.7530 0.9079 0.5981; 0.2422 0.8381 0.5900; 0.1706 0.4194 0.5661; 0.6678 0.5857 0.5588; 0.7413 0.1672 0.5348; 0.2557 0.0970 0.5277; 0.3313 0.6803 0.5032; 0.8314 0.8441 0.4968; 0.7556 0.4273 0.4723; 0.2412 0.3572 0.4651; 0.1674 0.9386 0.4411; 0.6703 0.1049 0.4339; 0.7418 0.6862 0.4100; 0.2527 0.6164 0.4019; 0.3239 0.1969 0.3800; 0.8161 0.3675 0.3694; 0.7487 0.9434 0.3479; 0.2465 0.8755 0.3400; 0.1735 0.4568 0.3177; 0.6401 0.6144 0.3084; 0.7105 0.2153 0.2910; 0.8371 0.7171 0.2831; 0.2243 0.1303 0.2797; 0.3414 0.7073 0.2476; 0.6751 0.1481 0.2472; 0.4787 0.5747 0.2188", "Zr": "0.9167 0.1205 0.7313; 0.0142 0.6053 0.7106; 0.5426 0.3577 0.6634; 0.4607 0.8701 0.6492; 0.9610 0.6156 0.6016; 0.0404 0.1301 0.5855; 0.5401 0.8738 0.5396; 0.4581 0.3908 0.5228; 0.9580 0.1336 0.4772; 0.0400 0.6505 0.4604; 0.5402 0.3941 0.4145; 0.4607 0.9087 0.3984; 0.9603 0.6543 0.3509; 0.0423 0.1667 0.3366; 0.5138 0.9188 0.2893; 0.4162 0.4036 0.2686"}}, "run_times": ["a crystal's r²SCAN+rVV10 relaxation in VASP, with steps from PET-MAD (12 atoms): 274 s on 16 vCPUs (AMD EPYC).", "a search of the faces with the learned potential PET-MAD, 5 runs (48 to 54 atoms): 136 to 309 s each on 16 vCPUs (AMD EPYC, Intel Xeon).", "a film's r²SCAN+rVV10 relaxation in VASP, with steps from PET-MAD, 3 runs (48 to 54 atoms): 467 to 1,374 s each on 16 vCPUs (AMD EPYC).", "relaxations with the learned potential PET-MAD, 2 runs (48 to 54 atoms): 28 to 42 s each on 8 vCPUs (AMD EPYC).", "a film's single points in VASP, in r²SCAN+rVV10, r²SCAN, PBEsol and the LDA, with Bader's charges by critic2, 2 runs (48 to 54 atoms): 609 to 662 s each on 16 vCPUs (AMD EPYC, Intel Xeon).", "a film's r²SCAN+rVV10 single point in VASP, as a triplet (54 atoms): 1,313 s on 16 vCPUs (AMD EPYC).", "a film's one-shot HSE06 single point in VASP, after one in r²SCAN+rVV10, 2 runs (48 to 54 atoms): 820 to 965 s each on 16 vCPUs (AMD EPYC, Intel Xeon).", "a crystal's single points in VASP, in r²SCAN+rVV10, r²SCAN, PBEsol and the LDA, with Bader's charges by critic2 (12 atoms): 153 s on 8 vCPUs (AMD EPYC).", "a crystal's one-shot HSE06 single point in VASP, after one in r²SCAN+rVV10, 2 runs (12 atoms): 177 to 197 s each on 8 vCPUs (AMD EPYC).", "a crystal's single points in VASP, in r²SCAN+rVV10, r²SCAN, PBEsol and the LDA, with Bader's charges by critic2 (12 atoms): 179 s on 16 vCPUs (AMD EPYC).", "a film's HSE06 single point in VASP, after one in r²SCAN+rVV10 (48 atoms): 4,230 s on 32 vCPUs (Intel Xeon).", "a crystal's HSE06 single point in VASP, after one in r²SCAN+rVV10 (12 atoms): 1,122 s on 16 vCPUs (AMD EPYC).", "a molecule's r²SCAN+rVV10 relaxation in VASP, with steps from PET-MAD, and its single points in the other functionals (2 atoms): 832 s on 16 vCPUs (AMD EPYC)."]}